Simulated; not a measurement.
{"formula": "NbMnP", "space_group": "Pnma", "property": "magnetocrystalline anisotropy and orbital moments", "method": {"name": "r²SCAN with spin–orbit coupling, in the projected form, by second variation, summed by tetrahedra, without the spins' canting", "program": "dft", "known_error": "On 20 ferromagnetic metals in our tests, given their measured structures and orders, it had the measured easy direction for 16 and the anisotropy constant within a factor of two for 10, but another order can reverse its sign. r²SCAN has no unique form for spins that can tilt. On 60 random magnets with small cells, in the DFT code but with smearing, older PAW data and coarser k-meshes, the spin–orbit part in its multicollinear form, which we trust less, differed from the projected form's by a median of 21%, and had the other sign for 6."}, "notes": ["The anisotropy is for 0 K, and includes the dipolar energy. We haven't tested the orbital moments against measurements.", "The remaining notes are on the crystal's structure and ground state.", "r²SCAN can give a metal moments that are too large, or that the real one lacks, and can choose the wrong order."], "values": {"anisotropy_constant_MJ_per_m3": 0.12, "anisotropy_energy_meV_per_magnetic_atom": 0.03, "easy_axis": "c", "hard_axis": "b", "direction_is_clear_of_the_k_point_error": true, "orbital_moments_μB": {"spins along c": {"Nb": 0.004, "Mn": 0.033}, "spins along a": {"Nb": -0.003, "Mn": 0.031}}}, "structure": {"cell": {"a": 6.22, "b": 3.504, "c": 7.421}, "sites": [["Nb", "4c", 0.0331, 0.25, 0.1669], ["Mn", "4c", 0.1393, 0.25, 0.5612], ["P", "4c", 0.2671, 0.25, 0.8679]], "relaxed_in": "r²SCAN", "starting_structure": "a calculated one from the Materials Project"}, "ground_state": {"method": "r²SCAN", "program": "dft", "energy_above_hull_meV_per_atom": 0, "magnetic_order": "antiferromagnetic"}, "notes_on_the_results": {"notes": ["In the calculated order, spins are parallel out to 3.50 Å, and opposed in all of the Mn–Mn pairs at 4.19 Å and in all at 4.33 Å. The real crystal's pattern can be another.", "Spin–orbit coupling is added to the collinear state by second variation. In r²SCAN the spin moments within atomic spheres are Mn ±2.49 μB.", "The easiest direction is c. Spins along a cost 0.0297 meV per magnetic atom more, and along b, the hardest, 0.0428. The barrier between the first two is K = 0.118 MJ/m³, to within about 0.018 from the k-points and how they are summed.", "In meV per magnetic atom, the energy along a less that along c is made of +0.069 from spin–orbit coupling in second variation with smearing, +0.003 from removing the smearing and −0.042 from the dipolar fields between the atoms (without a sample's shape). Half the change in each element's spin–orbit energy is Nb +0.015, Mn +0.052, P −0.001. That splits what two elements cause together equally between them, and would add up to the first part if second order were exact.", "Orbital moments are means over a site's atoms, projected on orthogonalised (Löwdin) atomic orbitals, in second variation, and positive where parallel to the atom's spin.", "The dipolar part is summed over the spin density of the run without spin–orbit coupling. It leaves out each atom's field on itself, taking an atom to be all the points that lie nearest to it.", "In its projected form, r²SCAN sees the spin density only along the direction that is being tested, so a tilt of the spins away from that direction has no exchange field. Symmetry lets the spins cant when they lie along some of these directions. The projected form leaves out the energy of that canting, which can exceed the whole anisotropy, and reverse its sign.", "The finest k-mesh has 2,160 points. The directions' energies are summed on it by tetrahedra, which have no smearing but converge more slowly with the k-mesh. The density, the spin and orbital moments and the elements' shares have a Gaussian smearing of 0.1 eV. The PAW data and the cutoff, of 528 eV, are the defaults of the DFT code."]}, "run_times": {"this_property": ["r²SCAN single point (12 atoms, 270 k-points, spin-polarised): 28 s on 8 vCPUs (Intel Xeon).", "NumPy and SciPy, dipolar sum over the spin density: 5 s on 8 vCPUs (Intel Xeon).", "r²SCAN single point with force-theorem magnetic anisotropy, continued from the converged state (12 atoms, 270 k-points, 2,160-point k-mesh for the non-self-consistent bands, spin-polarised): 5.1 min on 8 vCPUs (Intel Xeon).", "Together these used 45 vCPU-minutes."]}}